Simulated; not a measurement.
{"formula": "BaSrSn6", "space_group": "P-6m2", "property": "electric field gradients and quadrupole couplings", "method": {"name": "r²SCAN", "program": "dft", "known_error": "In our tests on 74 crystals, 83 quadrupole couplings of various elements lay typically 10% from the measured ones, and within 25% four times in five, though small ones can be far off."}, "notes": ["The gradients are for atoms at rest. Vzz is the tensor's principal value of largest size. A coupling is the size of eQVzz/h, for the isotope's tabulated quadrupole moment Q (Stone, IAEA, INDC(NDS)-0833, 2021). A site's number counts its element's sites in the structure's order.", "Spin–orbit coupling is left out, which can move the gradients at and beside Sn. In our tests it moved some heavy elements' by next to nothing, and Bi's in Bi₂Se₃ by over half.", "The remaining notes are on the crystal's structure and ground state.", "r²SCAN puts grey tin, the reference for Sn, about 0.1 eV per atom too far below white tin, the metal (against the real difference in Mehl et al., arXiv:2010.07168). So a metal's formation energy can be about 0.1 eV too high for each Sn atom, as our fit to measured intermetallics also finds, with a wide scatter. That changes its energy above the hull only where elemental Sn is a competing phase."], "caution": "Some of these results are doubtful; see the notes after them.", "structure": {"cell": {"a": 7.268, "c": 5.43}, "sites": [["Ba", "1a", 0, 0, 0], ["Sr", "1d", "1/3", "2/3", 0.5], ["Sn", "3j", 0.5243, 0.4757, 0], ["Sn", "3k", 0.8081, 0.1919, 0.5]], "relaxed_in": "r²SCAN", "starting_structure": "a calculated one from the Alexandria database"}, "values": {"sites": {"Ba": {"Vzz_1e21_V_per_m2": 2.48, "asymmetry": 0.0, "Vzz_axis": "along c", "isotope": "137Ba", "quadrupole_coupling_size_MHz": 14.2, "highest_NQR_line_MHz": 7.08}, "Sr": {"Vzz_1e21_V_per_m2": 1.34, "asymmetry": 0.0, "isotope": "87Sr", "quadrupole_coupling_size_MHz": 9.86, "highest_NQR_line_MHz": 1.64}, "Sn1": {"Vzz_1e21_V_per_m2": 6.87, "asymmetry": 0.37}, "Sn2": {"Vzz_1e21_V_per_m2": 7.1, "asymmetry": 0.19}}}, "ground_state": {"method": "r²SCAN", "program": "dft", "energy_above_hull_meV_per_atom": 56, "magnetic_order": "none"}, "notes_on_the_results": {"notes": ["At Ba, a coarser mesh of k-points changes the gradient by 8%.", "At Sr, Sn1 and Sn2, a coarser mesh of k-points may change the gradient by up to a quarter, or by 0.04 × 10²¹ V/m² where it is small."]}, "run_times": {"this_property": ["r²SCAN single point with electric field gradients (8 atoms, 2,160 k-points): 27 s on 16 vCPUs (Intel Xeon).", "r²SCAN single point with electric field gradients (8 atoms, 972 k-points): 60 s on 4 vCPUs (Intel Xeon).", "Together these used 11 vCPU-minutes."]}}